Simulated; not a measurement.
{"formula": "Hf2CuZn", "space_group": "Amm2", "property": "plasma frequency and Fermi velocity", "method": {"name": "r²SCAN", "program": "The DFT code and BoltzTraP2 26.3.1", "known_error": "In our tests on 28 metals, its plasma frequencies missed the measured ones by 13% in the median and were mostly too high, most of all in the magnets Fe and FeSn, at 1.7 and 2.6 times the measured."}, "notes": ["BoltzTraP2 interpolated the bands from 478 irreducible k-points. The sums over the Fermi surface are at 300 K, without spin–orbit coupling. The plasma frequency is Drude's, unscreened. All electrons are taken to have one mean free path λ, which isn't calculated. Correlations that make electrons heavier are left out."], "values": {"plasma_frequency_eV": 4.11, "rms_fermi_velocity_1e5_m_per_s": 3.65, "resistivity_times_mean_free_path_1e-16_ohm_m2": 11.3, "lowest_plasma_frequency_eV": 3.1, "highest_plasma_frequency_eV": 4.55, "resistivity_times_mean_free_path_along_best_axis_1e-16_ohm_m2": 8.56, "resistivity_times_mean_free_path_along_worst_axis_1e-16_ohm_m2": 21.6}, "structure": {"cell": {"a": 4.083, "b": 3.291, "c": 10.417}, "sites": [["Hf", "2a", 0, 0, 0], ["Hf", "2b", 0.5, 0, 0.3168], ["Cu", "2a", 0, 0, 0.7296], ["Zn", "2b", 0.5, 0, 0.5894]], "relaxed_in": "r²SCAN", "starting_structure": "a calculated one from the Alexandria database"}, "ground_state": {"method": "r²SCAN", "program": "dft", "energy_above_hull_meV_per_atom": 59, "magnetic_order": "none"}, "notes_on_the_results": {"notes": ["The plasma frequency is 4.55 eV along b, 4.52 along a and 3.10 along c, with a root mean square of 4.11. On their own k-mesh, these sums have 0.85 states per eV and atom at the Fermi level.", "The resistivity times λ is 8.56 × 10⁻¹⁶ Ω m² along a, 9.75 along b and 21.6 along c, with a harmonic mean of 11.3."]}, "run_times": {"this_property": ["r²SCAN single point with band energies, 3 runs (4 atoms, 648 k-points): from 36 s (bands at 192 k-points) to 54 s (bands at 320 k-points) on 4 vCPUs (Intel Xeon), summing to 2.3 min.", "BoltzTraP2, band interpolation and Boltzmann transport, 2 runs (4 atoms, 4 bands): 4 s (192 irreducible k-points) and 4 s (478 irreducible k-points) on 4 vCPUs (AMD EPYC).", "Together these used 9.7 vCPU-minutes."]}}